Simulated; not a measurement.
{"subject": "Segregation of O to the coincidence interface of Ru(0001) with β-Si3N4(0001)", "series": ["Guests at the coincidence interface of Ru(0001) with β-Si3N4(0001), in which the guest changes", "O at the interfaces of Ru (hcp), in which the other material or the faces that meet changes"], "method": "Plane-wave PAW r²SCAN, at a cutoff of 540 eV, with no spin–orbit coupling, zero-point energy or entropy. The periodic cell has 318 sites and one guest for every 1.58 nm² of the interface, 13.5 Å from its images. Its size is fixed, and its second interface, whose atoms are held, is 12.5 Å away across the Ru. The learned potential PET-MAD proposed forms at the interface from 84 starts. r²SCAN relaxed 8 of those forms, mostly the likeliest to be lowest. The perfect crystal, in a cell of 96 sites, was searched likewise. The starts had the guest both on sites and in holes, and an atom that it replaces goes to the perfect crystal. A guest beside a vacancy wasn't tried, and a large one may lie lower there. Nor was it tried on the sites of the Si3N4 or inside that, where it may lie lower. Relaxations ran to 0.015 eV/Å, looser than the program's default, on 2 k-points with a Gaussian smearing of 0.25 eV. Each energy is a single point on 16 k-points, at a smearing of 0.15 eV, with a search for lower electronic states, extrapolated to no smearing. In those the program solves a few k-points and interpolates to the rest, which isn't its default, and the search's trials take a coarser mesh. The other cells' meshes are about as dense. The other methods are such single points on r²SCAN's lowest structures, scaled to their own volume of Ru: PBEsol (510 eV, lengths × 0.9954) and RPBE (510 eV, lengths × 1.0116). Neighbours are an element's atoms up to 1.25 times as far as its nearest. A segregation energy is a form's energy less that of the guest's lowest form in the perfect crystal, so a negative one means that the interface binds it. Whether the guest would dissolve or precipitate isn't tested.", "known_errors": "In our tests on 6 cases at interfaces, twice the area moved the lowest segregation energy by 0.04 eV on average (8% of the mean size, and at most 0.11 eV), and the change in the work of separation by 0.07 eV on average (8% of the mean size, and at most 0.18 eV). Harder searches on other potentials found a form over 0.05 eV lower, in the bulk or at the interface, in none of 20 random cases, and on the faces in 4 of 20. None of those tests had a compound wire or SiO2. ", "lab_check": "Too few measurements could be compared to pass or fail our segregation energies at interfaces. Against the only one, a loosely measured enthalpy at Al's interface with Al₂O₃, r²SCAN bound the guest too weakly, by 57% of the measured size.", "clean_interface": {"method": "r²SCAN", "surface_cells_of_wire_and_partner": [25, 3], "angle_between_their_shortest_lattice_vectors_deg": 30.0, "wire_strain_percent": 0, "partner_principal_strains_percent": [2.6, 2.6], "wire_thickness_A": 12.5, "partner_thickness_A": 12.0, "wire_atoms_in_a_full_layer": 25, "wire_atoms_added_at_the_interface": 0, "wires_outer_layers": [{"atoms": 25, "spacing_from_the_partners_first_layer_A": 2.01}], "pairs_across_the_interface": {"Ru-N": {"shortest_A": 2.09, "within_2.6_A": {"pairs_per_nm2": 11.4, "mean_A": 2.26}}, "Ru-Si": {"shortest_A": 2.3, "within_3.08_A": {"pairs_per_nm2": 17.1, "mean_A": 2.69}}}, "work_of_separation_J_m2": 2.63, "work_of_parting_one_layer_within_the_wire_J_m2": 5.14, "found_by": "learned potentials' searches over translations and the number of the wire's atoms, with the lowest forms relaxed in r²SCAN. The orientation and termination were chosen, and the interface was kept sharp."}, "in_the_perfect_crystal": [{"form": "interstitial", "r²SCAN": {"nearest_site_of_the_clean_cell_A": 1.49, "guest_to_neighbours_A": {"Ru": [1.87, 1.9, 1.91, 1.91]}, "guest_Voronoi_volume_A3": 9.8, "largest_move_of_the_host_A": 0.38, "guest_Bader_charge_e": -0.98, "guest_Hirshfeld_moment_muB": 0.0}, "PBEsol": {"guest_Hirshfeld_moment_muB": 0.0}, "RPBE": {"guest_Hirshfeld_moment_muB": 0.0}}, {"form": "in place of Ru", "r²SCAN": {"site_without_the_guest": {"neighbours": "12 Ru at a mean 2.67 Å", "Voronoi_volume_A3": 13.5}, "guest_off_that_site_A": 1.0, "guest_to_neighbours_A": {"Ru": [1.97, 1.97, 1.97]}, "guest_Voronoi_volume_A3": 13.0, "largest_move_of_the_host_A": 0.05, "guest_Bader_charge_e": -0.89, "guest_Hirshfeld_moment_muB": 0.0, "above_the_lowest_eV": 0.29}}], "at_the_interface": [{"form": "interstitial, on the plane", "such_places_per_nm2": 1.89, "r²SCAN": {"nearest_site_of_the_clean_cell_A": 1.32, "guest_to_neighbours_A": {"Si": [1.65], "Ru": [2.0, 2.06, 2.09]}, "guest_Voronoi_volume_A3": 10.5, "largest_move_of_the_host_A": 0.33, "guest_Bader_charge_e": -1.34, "guest_Hirshfeld_moment_muB": 0.0, "segregation_energy_eV": -3.43}, "PBEsol": {"guest_Hirshfeld_moment_muB": 0.0}, "RPBE": {"guest_Hirshfeld_moment_muB": 0.0}}, {"form": "in place of Ru, 0.2 Å from the plane", "such_places_per_nm2": 1.89, "r²SCAN": {"site_without_the_guest": {"neighbours": "1 Si at a mean 2.30 Å, 9 Ru at a mean 2.63 Å and 5 N at a mean 3.41 Å", "Voronoi_volume_A3": 13.3}, "guest_off_that_site_A": 1.25, "guest_to_neighbours_A": {"Si": [1.63], "Ru": [2.11, 2.24]}, "guest_Voronoi_volume_A3": 13.2, "largest_move_of_the_host_A": 0.24, "guest_Bader_charge_e": -1.42, "guest_Hirshfeld_moment_muB": 0.0, "segregation_energy_eV": -3.13}}, {"form": "interstitial, on the plane", "such_places_per_nm2": 0.63, "r²SCAN": {"nearest_site_of_the_clean_cell_A": 1.89, "guest_to_neighbours_A": {"Ru": [1.94, 1.94, 1.94], "N": [2.45, 2.75, 2.75, 2.75]}, "guest_Voronoi_volume_A3": 12.0, "largest_move_of_the_host_A": 0.14, "guest_Bader_charge_e": -0.89, "guest_Hirshfeld_moment_muB": 0.0, "segregation_energy_eV": -3.05}}, {"form": "interstitial, 0.2 Å from the plane, towards the Si3N4", "such_places_per_nm2": 1.89, "r²SCAN": {"nearest_site_of_the_clean_cell_A": 1.85, "guest_to_neighbours_A": {"Ru": [1.93, 1.95, 2.02], "Si": [2.48], "N": [2.53, 2.7, 2.94, 3.14]}, "guest_Voronoi_volume_A3": 13.2, "largest_move_of_the_host_A": 0.34, "guest_Bader_charge_e": -0.91, "guest_Hirshfeld_moment_muB": 0.0, "segregation_energy_eV": -2.55}}, {"form": "interstitial, 0.3 Å from the plane, towards the Si3N4", "such_places_per_nm2": 1.89, "r²SCAN": {"nearest_site_of_the_clean_cell_A": 1.52, "guest_to_neighbours_A": {"Si": [1.64], "Ru": [1.99, 2.05]}, "guest_Voronoi_volume_A3": 10.6, "largest_move_of_the_host_A": 0.35, "guest_Bader_charge_e": -1.37, "guest_Hirshfeld_moment_muB": 0.0, "segregation_energy_eV": -2.48}}, {"form": "interstitial, 0.4 Å from the plane, towards the Si3N4", "such_places_per_nm2": 1.89, "r²SCAN": {"nearest_site_of_the_clean_cell_A": 1.61, "guest_to_neighbours_A": {"Si": [1.65], "Ru": [1.97, 2.09]}, "guest_Voronoi_volume_A3": 10.2, "largest_move_of_the_host_A": 0.27, "guest_Bader_charge_e": -1.37, "guest_Hirshfeld_moment_muB": 0.0, "segregation_energy_eV": -2.34}}, {"form": "in place of Ru, 0.4 Å from the plane (the roomiest site)", "such_places_per_nm2": 1.89, "r²SCAN": {"site_without_the_guest": {"neighbours": "9 Ru at a mean 2.66 Å, 4 N at a mean 3.35 Å and 2 Si at a mean 3.29 Å", "Voronoi_volume_A3": 15.1}, "guest_off_that_site_A": 1.47, "guest_to_neighbours_A": {"Ru": [1.86, 1.86]}, "guest_Voronoi_volume_A3": 15.2, "largest_move_of_the_host_A": 0.19, "guest_Bader_charge_e": -0.83, "guest_Hirshfeld_moment_muB": 0.0, "segregation_energy_eV": -1.53}}, {"form": "in place of Ru, 1.9 Å from the plane (the tightest site)", "such_places_per_nm2": 1.89, "r²SCAN": {"site_without_the_guest": {"neighbours": "1 N at a mean 2.09 Å, 1 Si at a mean 2.44 Å and 9 Ru at a mean 2.68 Å", "Voronoi_volume_A3": 12.8}, "guest_off_that_site_A": 0.92, "guest_to_neighbours_A": {"Ru": [1.96, 1.97, 1.98]}, "guest_Voronoi_volume_A3": 11.8, "largest_move_of_the_host_A": 0.39, "guest_Bader_charge_e": -0.9, "guest_Hirshfeld_moment_muB": 0.0, "segregation_energy_eV": -0.94}}], "lowest_form": {"segregation_energy_eV": {"r²SCAN": -3.43, "PBEsol": -3.16, "RPBE": -3.14}, "agreement": "The methods agree on the sign. In r²SCAN, PBEsol and RPBE the interface binds the guest. They span 0.29 eV, or 8% of the largest."}, "cohesion": {"method": "The cell is parted between its two materials by 13 Å of vacuum, with a dipole correction, and relaxed. The change in the work of separation is the guest's energy on the faces less that in its lowest form at the interface (Rice and Wang's measure), so a positive one strengthens it and a negative one embrittles it. This is ideal brittle parting, with no plasticity, and it matters only as far as the guest gathers there. r²SCAN relaxed 7 of the potential's forms on the faces. The two materials stay joined at the cell's second interface.", "lab_check": "This sort missed its lab check, of the sign of a guest's effect on adhesion. With the guest in the lowest form that counted on either face, r²SCAN (in some cases r²SCAN+rVV10) had the right sign in 12 of 13 cases where it lowers a measured adhesion, and in 6 of 11 where it raises one (3 of 11 before we found values on oxides' faces unsound, and stopped counting them). With the guest kept on the wire's face those were 9 of 13 and 9 of 11. Most of the measurements are loose, and a bare face can be far more reactive than a real one.", "doubts": ["Some of these results are doubtful; see the notes after them."], "with_the_guest_on_the_face_of_the_wire": {"form": "added, 1.2 Å beyond the outermost plane of the face of Ru", "r²SCAN": {"guest_to_neighbours_A": {"Ru": [1.98, 1.98, 1.99]}, "largest_move_of_the_host_A": 0.13, "guest_Bader_charge_e": -0.92, "guest_Hirshfeld_moment_muB": 0.0, "change_in_work_function_eV": 0.03, "segregation_energy_eV": -4.29}, "PBEsol": {"guest_Hirshfeld_moment_muB": 0.0}, "RPBE": {"guest_Hirshfeld_moment_muB": 0.0}, "change_in_work_of_separation_eV_per_guest": {"r²SCAN": -0.86, "PBEsol": -1.27, "RPBE": -1.08}, "at_this_coverage": {"r²SCAN": {"J_m2": -0.09, "percent_of_the_clean_work": -3.3}}, "agreement": "The methods agree on the sign. In r²SCAN, PBEsol and RPBE it lowers the work of separation of the interface. They span 0.41 eV, or 32% of the largest."}, "with_the_guest_on_the_face_of_the_other_material": {"form": "added, 1.2 Å beyond the outermost plane of the face of Si3N4", "r²SCAN": {"guest_to_neighbours_A": {"Si": [1.6]}, "largest_move_of_the_host_A": 0.38, "guest_Bader_charge_e": -1.07, "guest_Hirshfeld_moment_muB": 0.66, "change_in_work_function_eV": 1.48, "segregation_energy_eV": -2.25}, "PBEsol": {"guest_Hirshfeld_moment_muB": 0.56}, "RPBE": {"guest_Hirshfeld_moment_muB": 0.57}, "change_in_work_of_separation_eV_per_guest": {"r²SCAN": 1.18, "PBEsol": 0.94, "RPBE": 0.66}, "at_this_coverage": {"r²SCAN": {"J_m2": 0.12, "percent_of_the_clean_work": 4.5}}, "agreement": "The methods agree on the sign. In r²SCAN, PBEsol and RPBE it raises the work of this parting, which isn't the easiest. They span 0.52 eV, or 44% of the largest."}, "notes_on_the_results": {"doubts": ["So its faces are metastable, and the value of a guest that disturbs them is unsure by up to about 0.7 eV.", "The bare Si3N4 is rough and soft. "]}}, "structure": {"about": "The lowest form at the interface, relaxed in r²SCAN, in Å, from the guest outwards. The interface is normal to z.", "cell": [[13.522, 0.0, 0.0], [-6.761, 11.71, 0.0], [0.0, 0.0, 24.551]], "atoms": "O 0.00 0.00 0.00; Si -0.98 -0.01 1.33; Ru 1.46 0.87 -1.04; Ru -0.12 -1.78 -1.03; Ru -1.56 0.87 -1.07; N 0.13 0.04 2.59; N -1.96 -1.35 1.06; N -1.96 1.42 1.09; N 2.43 -1.10 1.07; Si 1.90 -0.14 2.38; Ru -0.07 -0.03 -3.09; Ru 2.52 -1.53 -1.00; N 0.37 2.91 1.07; Ru -2.74 -1.56 -0.95; Ru 0.05 3.17 -0.98; Si -1.33 3.10 1.07; N 2.56 1.51 2.30; Si 1.47 2.91 2.37; Ru 2.63 -0.04 -3.08; Ru 1.29 2.33 -3.07; Si -0.90 0.08 3.97; Ru 1.25 -2.39 -3.05; Si -3.76 1.28 1.03; Si -2.48 -2.21 2.43; Ru -1.43 2.38 -3.04; Ru 3.96 0.75 -1.02; Ru -1.46 -2.33 -3.12; Ru -2.78 -0.06 -3.11; Ru 2.68 3.06 -1.01; Ru 1.18 -3.97 -0.90; Si 3.17 -2.64 1.07; Ru -1.48 -3.90 -1.15; Ru -2.82 3.17 -0.92; Ru -4.15 0.69 -1.15; N -1.95 -1.35 3.89; N -1.93 1.52 3.88; N 2.36 -0.97 3.87; N -1.73 -3.79 2.50; Si -1.27 -4.58 1.03; N 0.53 2.95 3.86; N -4.21 0.47 2.49; N 2.59 -3.50 2.47; N 0.47 -4.90 0.97; N -1.78 4.02 2.47; Si -1.22 3.14 3.89; Si 4.31 1.77 2.36; N -4.36 2.92 0.97; N 0.11 0.07 5.36; Ru 1.27 0.75 -5.19; N -4.23 -2.39 2.36; Ru -1.43 0.76 -5.20; Ru -0.09 -1.59 -5.21; Ru 3.92 -2.41 -3.07; Si -3.70 1.34 3.89; Ru 3.99 2.30 -3.07; N 4.95 -2.31 1.09; N 2.50 4.35 2.45; Ru -0.07 4.69 -3.02; Si 3.07 -2.58 3.89; Si 1.87 -0.10 5.30; N 5.06 0.17 2.45; Ru 5.27 -1.71 -1.05; Si 1.52 -4.89 2.36; Ru -4.14 -2.38 -3.03; Ru -0.06 -4.74 -3.11; N 4.86 2.74 1.06; Ru -4.15 2.32 -3.11; Ru 3.91 -4.03 -0.89; Si 5.61 -0.65 1.05; Ru 1.30 5.53 -0.93; Ru -1.43 5.51 -0.90; Ru -4.11 -4.00 -0.95; Si -5.22 -0.94 2.39; Ru -5.56 -1.59 -0.95; Ru 2.61 -1.61 -5.20; Ru -0.09 3.11 -5.19; N 2.58 1.52 5.28; Si 2.94 5.24 1.05; Ru 5.33 -0.04 -3.07; Ru 2.63 4.65 -3.06; Ru -2.81 -1.60 -5.24; Ru 2.60 -4.71 -3.01; Ru -2.76 4.66 -3.01; Si -1.22 -4.68 3.89; N 0.55 -4.85 3.84; Si 1.53 2.94 5.28; Si -2.44 -2.21 5.31; Ru -5.43 3.04 -0.91; Ru -2.80 -4.72 -3.12; N -6.20 -0.81 0.96; Ru -5.53 -0.09 -3.11; N -4.42 2.95 3.84; Ru 3.98 0.74 -5.19; Ru 2.63 3.09 -5.18; Si -2.46 5.64 2.36; N 4.82 -2.38 3.85; Si -4.88 3.82 2.37; Ru 1.27 -3.95 -5.18; Ru -2.79 3.10 -5.17; Ru -1.44 -3.94 -5.19; Ru -4.15 0.74 -5.18; N 4.82 2.57 3.85; N -1.70 -3.82 5.34; Si 5.54 -0.75 3.86; N -4.20 0.48 5.33; Si -0.89 0.09 6.78; N 2.57 -3.43 5.33; Ru -6.77 0.66 -0.94; N -1.70 4.00 5.33; Ru -4.14 5.42 -1.01; Si 4.33 1.71 5.28; N -1.92 -1.35 6.74; Si 5.95 -3.81 1.02; N 4.83 -5.17 0.96; N -4.19 -2.39 5.28; Si 3.06 5.23 3.86; N 2.35 -0.97 6.73; N -1.93 1.52 6.79; N -4.19 5.42 2.27; N 5.06 0.10 5.30; N 2.56 4.38 5.30; Si 1.53 -4.86 5.28; Ru -0.11 -0.05 -7.35; N 0.55 2.97 6.73; Si -5.23 -0.96 5.27; Si -1.21 3.14 6.77; Ru 5.31 -1.60 -5.19; Ru 3.95 -3.95 -5.18; Ru 1.27 5.43 -5.20; Ru -1.44 5.42 -5.17; Ru -4.14 -3.92 -5.22; Ru -5.48 -1.61 -5.22; Ru 6.69 -2.38 -3.11; Ru 5.31 -4.74 -3.10; Ru -5.49 4.61 -3.00; Ru 1.24 2.30 -7.33; Ru 2.62 -0.05 -7.34; Ru -6.82 2.27 -3.02; Ru -1.45 2.29 -7.33; Si -3.69 1.33 6.77; Ru 1.26 -2.39 -7.34; Ru -2.79 -0.04 -7.35; Ru 6.72 -3.93 -1.14; Ru -1.44 -2.38 -7.36; Si 3.08 -2.58 6.77; Si 5.85 -3.81 3.89; Si -2.43 5.61 5.28; N 4.83 -5.25 3.84; N -6.63 4.04 2.47; Si -4.90 3.81 5.28; Ru -5.50 3.09 -5.17; N 0.11 0.09 8.18; N 6.86 -3.82 2.48; N 7.30 -0.94 3.84; N 0.55 -4.85 6.73; Si -1.21 -4.68 6.77; Si 1.87 -0.10 8.16; N -4.41 2.94 6.72; Ru -4.14 5.42 -5.22; Ru -6.85 0.74 -5.20; N -4.19 5.42 5.27; Ru 3.97 2.31 -7.33; N 4.84 -2.39 6.77; Ru 3.97 -2.38 -7.33; N 4.86 2.55 6.72; Ru -0.10 4.64 -7.34; Ru -6.74 5.41 -0.87; N 2.59 1.52 8.18; Ru -0.10 -4.72 -7.35; Ru -8.17 2.95 -0.98; Ru -4.16 2.29 -7.35; Si 5.55 -0.77 6.73; Si -7.66 4.14 1.07; Ru -4.15 -2.39 -7.36; Si -2.42 -2.21 8.15; Si 1.55 2.95 8.15; Si 3.08 5.23 6.73; Ru 5.33 -0.06 -7.34; Ru 2.61 4.66 -7.34; Ru 2.61 -4.71 -7.34; Ru -2.79 4.63 -7.34; Ru -2.81 -4.74 -7.34; Ru -5.51 -0.04 -7.36; N -6.21 -0.94 6.72; N -1.70 -3.82 8.22; N -4.18 0.47 8.21; N 2.58 -3.43 8.21; N -1.69 4.00 8.22; Ru 6.68 -3.95 -5.18; Si 4.35 1.70 8.15; N -6.66 3.98 5.32; Si -7.65 3.99 3.89; N -4.17 -2.39 8.17; N 6.85 -3.83 5.32; Ru 1.25 0.71 -9.40; N 5.07 0.08 8.16; N 2.60 4.38 8.16; Si 1.55 -4.86 8.16; Ru -0.08 -1.61 -9.50; Ru -1.46 0.71 -9.52; Si -0.87 0.12 9.62; Si -5.21 -0.96 8.14; Si 5.88 -3.82 6.77; Si 8.58 -4.00 2.39; N 4.85 -5.25 6.73; N -1.91 -1.30 9.55; Ru -8.13 4.61 -3.05; Ru 8.09 -4.73 -3.11; N 2.39 -0.98 9.56; Ru 2.61 -1.63 -9.48; Ru -0.12 3.09 -9.47; N 0.54 2.95 9.56; Ru -2.77 -1.59 -9.50; N -1.92 1.54 9.75; Ru -6.83 5.41 -5.17; Ru -8.18 3.08 -5.17; Si -2.41 5.61 8.16; Ru 6.66 -2.37 -7.34; Ru 2.58 3.10 -9.40; Ru 5.32 -4.73 -7.35; Ru 3.99 0.75 -9.40; Si -4.88 3.80 8.16; Si -1.20 3.16 9.69; Ru -5.52 4.63 -7.34; N 8.99 -4.90 0.96; Ru -6.86 2.30 -7.34; Ru -4.14 0.72 -9.42; Ru -2.81 3.03 -9.45; Ru -1.47 -3.96 -9.42; Ru 1.23 -3.95 -9.48; Si -3.66 1.30 9.69; N -8.82 5.51 1.10; Si 3.07 -2.59 9.69; N -4.17 5.42 8.18; N 0.51 -4.87 9.56; Si -1.22 -4.67 9.69; Si 8.61 -4.01 5.27; N -4.35 2.90 9.56; Ru -9.41 5.44 -1.04; N 0.16 0.07 10.94; N -8.70 5.41 3.86; Si -7.64 3.99 6.77; Ru 4.01 -3.93 -9.45; Ru 1.24 5.41 -9.50; N 9.10 -4.87 3.83; Ru -1.44 5.44 -9.48; N 4.87 2.58 9.56; Ru 5.34 -1.59 -9.53; Si 1.85 -0.12 10.96; Ru -4.16 -3.99 -9.50; Ru -5.55 -1.58 -9.50; Si 5.54 -0.79 9.62; N 4.83 -2.41 9.75; N -6.64 3.98 8.21; N 2.60 1.52 10.96; N 6.88 -3.82 8.21; Ru -5.50 3.06 -9.48; Si 3.13 5.22 9.62; Si -2.42 -2.12 10.97; Si 1.55 2.98 10.96; Ru -0.09 -0.05 -11.58; Ru -4.16 5.42 -9.44; Ru 1.20 2.30 -11.42; Ru 2.62 -0.09 -11.42; Ru -6.87 0.75 -9.50; Ru -1.47 2.28 -11.52; N 2.39 -3.38 11.11; Ru 8.02 -4.73 -7.36; N -1.76 -3.78 11.12; N -4.16 0.39 11.12; Ru -1.37 -2.42 -11.55; N 4.87 -5.20 9.56; Si 4.39 1.68 10.96; Ru 1.34 -2.44 -11.60; N -4.16 -2.39 10.93; Ru -8.22 4.64 -7.33; N -1.53 4.15 11.11; Si 5.91 -3.80 9.69; Ru -2.84 -0.03 -11.64; N 2.56 4.35 10.94; N 7.29 -0.98 9.55; N 5.07 0.13 10.94; Si 1.43 -4.86 11.02; Ru -9.54 5.41 -5.19; Ru 6.66 -3.92 -9.42; Si -5.27 -1.01 10.97; N -8.68 5.42 6.77; N 9.10 -4.87 6.71; Ru 3.98 2.33 -11.42; Ru 3.97 -2.39 -11.52; Ru -4.16 -2.39 -11.47; Ru -0.20 4.58 -11.60; Si 8.63 -4.00 8.14; Ru -0.09 -4.72 -11.62; Ru -4.18 2.31 -11.62; Si -4.82 3.69 11.02; Si -2.34 5.72 11.02; Ru -2.84 4.56 -11.44; Ru 2.67 -4.72 -11.44; Ru 5.29 -0.03 -11.58; Ru 2.59 4.62 -11.58; Ru -5.53 0.05 -11.55; Ru -2.78 -4.71 -11.64; Ru -8.20 3.10 -9.47; N -4.16 5.42 10.95; Ru -6.90 5.46 -9.45; Si -7.60 3.98 9.69; N -6.58 3.78 11.11; Ru -5.57 4.70 -11.44; Ru 5.30 -4.75 -11.62; Ru 6.66 -2.42 -11.64; N 6.95 -3.77 11.12; Ru -6.87 2.40 -11.60; N 9.17 -4.88 9.55; N -8.64 5.41 9.75; Ru -9.59 5.44 -9.52; Si 8.72 -4.04 10.97; Ru 7.93 -4.79 -11.55; Ru -8.23 4.66 -11.52"}, "run_times": ["relaxations with the learned potential PET-MAD, which propose the guest's sites, 4 runs (96 to 318 atoms): 58 to 1,419 s each on 16 vCPUs (AMD EPYC, Intel Xeon).", "r²SCAN relaxation, 4 runs (96 to 97 atoms): 108 to 380 s each on 8 vCPUs (AMD EPYC).", "r²SCAN single point, with a search for lower electronic states, in the DFT code (96 atoms): 428 s on 16 vCPUs (AMD EPYC).", "r²SCAN single point, with a search for lower electronic states, in the DFT code, 2 runs (97 to 319 atoms): 39 to 194 s each on one H100.", "r²SCAN single point, with a search for lower electronic states, in the DFT code, 12 runs (96 to 319 atoms): 32 to 175 s each on one H200.", "PBEsol stresses of the perfect crystal, for its lattice, in the DFT code (2 atoms): 13 s on 16 vCPUs (AMD EPYC).", "PBEsol single point, with a search for lower electronic states, in the DFT code, 2 runs (96 to 97 atoms): 361 to 550 s each on 8 vCPUs (AMD EPYC).", "RPBE stresses of the perfect crystal, for its lattice, in the DFT code (2 atoms): 13 s on 16 vCPUs (AMD EPYC).", "RPBE single point, with a search for lower electronic states, in the DFT code, 2 runs (96 to 97 atoms): 391 to 549 s each on 8 vCPUs (AMD EPYC).", "r²SCAN relaxation (318 atoms): 407 s on 16 vCPUs (AMD EPYC).", "r²SCAN relaxation, 16 runs (318 to 319 atoms): 16 to 30 s each on one H200.", "PBEsol single point, with a search for lower electronic states, in the DFT code, 4 runs (318 to 319 atoms): 57 to 90 s each on one H200.", "RPBE single point, with a search for lower electronic states, in the DFT code, 4 runs (318 to 319 atoms): 58 to 96 s each on one H200.", "r²SCAN relaxation, 2 runs (319 atoms): 28 to 44 s each on one H100.", "PBEsol single point, with a search for lower electronic states, in the DFT code (319 atoms): 121 s on one H100.", "RPBE single point, with a search for lower electronic states, in the DFT code (319 atoms): 128 s on one H100."]}